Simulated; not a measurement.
{"formula": "ZnHf4N3", "space_group": "P6_3/mmc", "property": "band gap", "method": {"name": "HSE06, without phonons or spin–orbit coupling", "program": "dft", "known_error": "In our tests HSE06 closed several narrow gaps, of up to 0.3 eV, and an optical one of 0.75 eV. A zero can also be false where the real crystal has a lower symmetry."}, "notes": ["The calculation keeps the crystal's symmetry, so it could miss a gap that needs orbitals or charges to order, or atoms to pair."], "values": {"band_gap_eV": 0.0}, "structure": {"cell": {"a": 3.207, "c": 24.288}, "sites": [["Zn", "2c", "1/3", "2/3", 0.25], ["Hf", "4e", 0, 0, 0.1591], ["Hf", "4f", "1/3", "2/3", 0.0555], ["N", "2a", 0, 0, 0], ["N", "4f", "1/3", "2/3", 0.6069]], "relaxed_in": "r²SCAN", "starting_structure": "a calculated one from the Open Quantum Materials Database"}, "ground_state": {"method": "r²SCAN", "program": "dft", "energy_above_hull_meV_per_atom": 62, "band_gap_eV": 0.0, "band_gap_with_spin_orbit_eV": 0.0, "magnetic_order": "none"}, "run_times": {"this_property": ["HSE06 single point with band energies (16 atoms, 162 k-points, bands at 6 k-points): 7.0 min on 16 vCPUs (AMD EPYC)."]}}